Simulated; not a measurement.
{"film": "amorphous ZrO₂", "guest": "Ge", "charge": "+4", "method": "Plane-wave PAW DFT in our DFT code, at Γ, in fixed periodic cells with one added atom of the guest. Many starts were proposed by a learned potential, and r²SCAN found every structure here, with a cutoff of 330 eV, coarse grids and a held total spin. Energies are single points at those structures, with a free spin and the program's search for lower electronic states, in r²SCAN, r²SCAN+rVV10 and PBEsol at 570 eV, and in HSE06 and DD-PBE0 at 510 eV. (The cutoffs are smooth, and the program's warnings quote their upper ends, 10% higher.) Another method may prefer another site, spin or path than r²SCAN's. DD-PBE0 is PBE0 with 1/ε∞ of exact exchange, here 0.22. A full shell with a wide gap was tested for a magnetic state only in r²SCAN. There is no spin–orbit coupling, and no thermal or zero-point term. A cell's highest filled and lowest empty Kohn–Sham levels are given where they lie at the guest, shifted for its images, which can put them outside the gap.", "cells": "The film is modelled by 6 periodic cells, with no surface, which were chosen from 12 for a low energy and a wide gap. First the learned potential PET-MAD-S 1.6 quenched them from the melt at a median rate of about 70 K/ps, with springs to keep hot anions from pairing. r²SCAN, in an earlier build of our DFT code, then aged each by keeping whichever of over 100 local disturbances lowered it, and r²SCAN+rVV10 relaxed it to zero stress. This record uses 3 of them.", "check_against_measurements": "This film and charge haven't been checked. In the method's main check, which it missed, singly charged ions' barriers in SiO₂ and As₂Se₃ were about a quarter too low. Six looser comparisons were from 56% too low to 31% too high, and four disputed or doubtful measurements were missed by factors of 2 to 9.", "known_errors": "Cells' barriers scatter by a median 21% of their mean. A missed chain leaves a barrier too high, and a missed site too low. Searched twice as hard from another seed, 11 barriers under 2.8 eV moved by a mean of 7% (37% at worst). Higher ones are usually too high: 11 moved by a mean of 12% (39% at worst), mostly downwards. The RPA, at r²SCAN's structures, differed from 113 full shells' barriers by a mean of 4%, and VASP's r²SCAN from 14 barriers by 1%. In cells four times as large, 9 barriers at charge +1 moved by a mean of 1.4%, and 3 other saddles weren't found again. Real films have rarer and deeper traps, and other defects, than a few small cells do.", "film_alone": {"atoms_in_a_cell": {"O": 72, "Zr": 36}, "density_g_per_cm3": 5.51, "r²SCAN_permittivity_at_Γ_as_a_median_of_three_cells": {"static": 21.48, "optical": 4.61}, "gap_at_Γ_eV": {"r²SCAN": 4.1, "r²SCAN+rVV10": 4.09, "PBEsol": 3.59, "HSE06": 5.17, "DD-PBE0": 5.66}}, "definitions": "A cell's barrier is the highest top on the lowest chain of hops found that takes the guest from its lowest site to a site at least 10 Å away, and counts from the lowest site. The search, in r²SCAN, pulled the guest from the low sites in many directions, ran elastic bands between some of them, converged the saddles that mattered, and relaxed to both sides of each. The other methods were run only at the first site and r²SCAN's one or two highest tops, so they can miss their own highest. It's that atom's own barrier, with no field and no other defect. The charge is the whole cell's, and the barrier has no correction for its images. The film's strain energy is that of its atoms as they stand, with the guest taken away, over the untouched film. Its lasting change compares the last site with the first, each emptied and relaxed. Two of the film's atoms count as bonded up to 0.33 Å over their covalent radii's sum, unless both are Si, Ge, B or P and they share two or more N, O or C neighbours. A bond is listed as broken or made only if their distance also changes by over 0.5 Å, and a metal's contacts with metals, Si or Ge aren't listed.", "this_charge's_mean_energy_over_the_stablest_at_mid-gap_eV": {"r²SCAN": 0.0, "HSE06": 0.0}, "mean_barrier_eV": {"r²SCAN": 4.63, "r²SCAN+rVV10": 4.62, "PBEsol": 4.32, "HSE06": 4.75, "DD-PBE0": 4.72}, "methods_spread_percent_of_r²SCAN's": 9, "methods_agree_on_the_cells'_order": false, "rates": {"about": "log₁₀ of the rate a second of such a move, from each method's mean barrier, with an assumed prefactor of 10¹³ a second, no field, and the film and the charge unchanged. An error of 0.2 eV is 1.5 powers of ten at 400 °C.", "100 °C": {"r²SCAN": -49.5, "r²SCAN+rVV10": -49.4, "PBEsol": -45.3, "HSE06": -51.2, "DD-PBE0": -50.7, "r²SCAN's_slowest_and_fastest_cells": [-62.9, -42.4]}, "400 °C": {"r²SCAN": -21.7, "r²SCAN+rVV10": -21.6, "PBEsol": -19.3, "HSE06": -22.6, "DD-PBE0": -22.3, "r²SCAN's_slowest_and_fastest_cells": [-29.1, -17.7]}}, "by_cell": {"cell 1": {"search": "9 paths that a learned potential proposed, 881 pulls and 30 bands met 478 sites and 86 converged saddles, in 39,370 force calls, of which the last 9,825 gained little or nothing. It had gone on from a lower site that was found after it first ended.", "barrier_eV": {"r²SCAN": 4.16, "r²SCAN+rVV10": 4.15, "PBEsol": 3.95, "HSE06": 4.28, "DD-PBE0": 4.25, "r²SCAN in VASP 6.6.1": 4.18}, "r²SCAN": {"lowest_site": {"film's_bonds_changed": {"broken": {"Zr–O": 7}, "made": {"Zr–O": 7}}, "neighbours_Å": "O 1.82, O 1.84, O 1.84, O 1.85, O 1.94", "guest's_Bader_charge_e": 2.5, "cell's_moment_μB": 0, "film's_strain_energy_eV": 8.14, "atoms_within_3.6_Å_of_the_guest_xyz": "O 0.42 0.79 1.58; O -0.41 0.50 -1.72; O -0.03 -1.77 -0.51; O 1.78 0.22 -0.42; O -1.84 0.04 0.61; Zr -0.64 -1.50 -2.53; O 1.24 -1.97 2.07; Zr 1.86 0.76 -2.44; Zr -1.43 1.10 2.70; O -1.81 2.58 1.18; Zr 2.58 2.17 0.45; Zr 1.41 -3.12 0.28; O -2.58 -1.37 -1.88; O 1.79 2.60 -1.46; Zr -3.20 1.55 -0.10; Zr 1.82 -0.25 3.07; O -1.04 3.08 -1.51"}, "highest_top": {"distance_from_the_lowest_site_Å": 4.6, "film's_bonds_changed_since_then": {"broken": {"Zr–O": 9}, "made": {"Zr–O": 8}}, "neighbours_Å": "O 1.74, O 1.77, O 1.82, O 1.85, O 2.44", "guest's_Bader_charge_e": 2.43, "cell's_moment_μB": 0, "film's_strain_energy_eV": 9.43, "atoms_within_3.6_Å_of_the_guest_xyz": "O -0.10 -0.31 1.70; O 0.84 0.64 -1.42; O -1.13 -1.34 -0.50; O -0.46 1.76 0.37; O 1.37 -1.98 -0.41; Zr 1.55 2.45 -0.11; O 2.28 1.29 1.30; Zr 1.55 -1.14 -2.29; Zr -2.81 -1.06 0.86; O -2.83 1.25 -0.71; Zr -0.97 1.61 2.58; Zr -0.07 -3.14 0.64; O -2.74 0.60 1.89; O -1.61 -2.41 1.90"}, "hops": [{"top_eV": 3.93, "top_is": "the highest point of a pull or a band, as no saddle converged", "neighbours_at_the_top_Å": "O 1.74, O 1.77, O 1.81, O 1.81, O 2.37", "next_site_eV": 1.62, "neighbours_there_Å": "O 1.72, O 1.74, O 1.76, O 1.77", "guest_moves_Å": 3.3, "film's_largest_move_Å": 1.1, "lesser_sites_passed": 5}, {"top_eV": 3.17, "top_is": "the highest point of a pull or a band, as no saddle converged", "neighbours_at_the_top_Å": "O 1.72, O 1.74, O 1.74, O 2.08", "next_site_eV": 1.24, "neighbours_there_Å": "O 1.74, O 1.79, O 1.80, O 1.83, O 2.23", "guest_moves_Å": 1.8, "film's_largest_move_Å": 1.1, "lesser_sites_passed": 1}, {"top_eV": 2.89, "top_is": "the highest point of a pull or a band, as no saddle converged", "neighbours_at_the_top_Å": "O 1.78, O 1.83, O 1.84, O 1.85, O 2.03", "next_site_eV": 1.51, "neighbours_there_Å": "O 1.74, O 1.75, O 1.75, O 1.78", "guest_moves_Å": 2.1, "film's_largest_move_Å": 1.4, "lesser_sites_passed": 2}, {"top_eV": 4.16, "neighbours_at_the_top_Å": "O 1.74, O 1.77, O 1.82, O 1.85, O 2.44", "next_site_eV": 2.65, "neighbours_there_Å": "O 1.76, O 1.80, O 1.81, O 1.87, O 1.95", "guest_moves_Å": 1.6, "film's_largest_move_Å": 1.4}, {"top_eV": 3.99, "neighbours_at_the_top_Å": "O 1.82, O 1.90, O 1.91, O 1.95, O 1.97, O 2.30", "next_site_eV": 1.43, "neighbours_there_Å": "O 1.79, O 1.83, O 1.83, O 1.83, O 1.88", "guest_moves_Å": 5.1, "film's_largest_move_Å": 1.0, "lesser_sites_passed": 7}, {"top_eV": 2.61, "neighbours_at_the_top_Å": "O 1.74, O 1.75, O 1.77, O 1.79", "next_site_eV": 1.72, "neighbours_there_Å": "O 1.79, O 1.84, O 1.85, O 1.87, O 1.94", "guest_moves_Å": 2.2, "film's_largest_move_Å": 2.5, "lesser_sites_passed": 2}], "film's_bonds_changed_at_the_end": {"broken": {"Zr–O": 9}, "made": {"Zr–O": 11}}, "lasting_change_in_the_film_eV": 2.2}}, "cell 2": {"search": "10 paths that a learned potential proposed, 1059 pulls and 24 bands met 634 sites and 107 converged saddles, in 50,950 force calls, of which the last 3,321 gained little or nothing. It had gone on from a lower site that was found after it first ended.", "barrier_eV": {"r²SCAN": 5.62, "r²SCAN+rVV10": 5.64, "PBEsol": 5.19, "HSE06": 5.63, "DD-PBE0": 5.62}, "r²SCAN": {"lowest_site": {"film's_bonds_changed": {"broken": {"Zr–O": 16}, "made": {"Zr–O": 16}}, "neighbours_Å": "O 1.77, O 1.78, O 1.78, O 1.78", "guest's_Bader_charge_e": 2.49, "cell's_moment_μB": 0, "film's_strain_energy_eV": 8.77, "atoms_within_3.6_Å_of_the_guest_xyz": "O 0.92 -1.52 -0.06; O -0.79 0.15 -1.58; O -1.29 0.06 1.23; O 1.22 1.22 0.44; O -0.82 2.52 -0.53; O 1.11 -0.33 2.71; O -1.08 -2.54 -1.57; Zr 1.61 -2.14 1.92; Zr -0.44 0.88 3.16; O 2.10 -0.89 -2.47; Zr -0.77 2.11 -2.51; Zr 0.60 3.28 0.77; O 3.33 -0.66 0.89"}, "highest_top": {"distance_from_the_lowest_site_Å": 5.5, "film's_bonds_changed_since_then": {"broken": {"Zr–O": 12}, "made": {"Zr–O": 12}}, "neighbours_Å": "O 1.77, O 1.81, O 1.88, O 1.91, O 1.91", "guest's_Bader_charge_e": 2.43, "cell's_moment_μB": 0, "film's_strain_energy_eV": 11.12, "atoms_within_3.6_Å_of_the_guest_xyz": "O 1.60 0.25 -0.73; O 0.69 -0.02 1.68; O -0.83 0.64 -1.56; O -0.16 -1.88 -0.26; O -1.77 -0.36 0.61; O -0.87 2.03 1.19; Zr -2.11 -1.13 -1.35; Zr -0.72 -1.90 1.90; Zr 0.98 1.79 -2.04; Zr 2.57 1.09 1.09; O 1.84 2.63 -0.22; Zr -2.73 1.22 1.75; O -0.85 -1.75 -2.97"}, "hops": [{"top_eV": 4.41, "neighbours_at_the_top_Å": "O 1.73, O 1.79, O 1.82, O 1.87, O 2.24", "next_site_eV": 2.09, "neighbours_there_Å": "O 1.80, O 1.84, O 1.85, O 1.89, O 1.90", "guest_moves_Å": 4.1, "film's_largest_move_Å": 3.1, "lesser_sites_passed": 8}, {"top_eV": 5.62, "neighbours_at_the_top_Å": "O 1.77, O 1.81, O 1.88, O 1.91, O 1.91", "next_site_eV": 2.53, "neighbours_there_Å": "O 1.79, O 1.81, O 1.87, O 1.88, O 1.90", "guest_moves_Å": 5.3, "film's_largest_move_Å": 2.7, "lesser_sites_passed": 3}, {"top_eV": 4.58, "top_is": "the highest point of a pull or a band, as no saddle converged", "neighbours_at_the_top_Å": "O 1.70, O 1.73, O 1.75, O 1.82", "next_site_eV": 3.51, "neighbours_there_Å": "O 1.72, O 1.73, O 1.78, O 1.81", "guest_moves_Å": 1.9, "film's_largest_move_Å": 2.9}, {"top_eV": 3.88, "neighbours_at_the_top_Å": "O 1.75, O 1.76, O 1.80, O 1.89, O 2.29", "next_site_eV": 2.92, "neighbours_there_Å": "O 1.80, O 1.83, O 1.85, O 1.89, O 1.90", "guest_moves_Å": 1.5, "film's_largest_move_Å": 1.3, "lesser_sites_passed": 2}, {"top_eV": 3.17, "top_is": "the highest point of a pull or a band, as no saddle converged", "neighbours_at_the_top_Å": "O 1.80, O 1.82, O 1.83, O 1.85, O 1.92", "next_site_eV": 1.77, "neighbours_there_Å": "O 1.77, O 1.82, O 1.83, O 1.85, O 2.00", "guest_moves_Å": 0.5, "film's_largest_move_Å": 1.7}, {"top_eV": 3.43, "neighbours_at_the_top_Å": "O 1.76, O 1.77, O 1.83, O 1.91, O 2.27", "next_site_eV": 3.36, "neighbours_there_Å": "O 1.77, O 1.78, O 1.86, O 1.94, O 2.00", "guest_moves_Å": 1.0, "film's_largest_move_Å": 1.0, "lesser_sites_passed": 1}], "film's_bonds_changed_at_the_end": {"broken": {"Zr–O": 21}, "made": {"Zr–O": 22}}, "lasting_change_in_the_film_eV": 0.44}}, "cell 3": {"search": "12 paths that a learned potential proposed, 351 pulls and 13 bands met 252 sites and 69 converged saddles, in 18,027 force calls, of which the last 3,724 gained little or nothing.", "barrier_eV": {"r²SCAN": 4.1, "r²SCAN+rVV10": 4.08, "PBEsol": 3.82, "HSE06": 4.34, "DD-PBE0": 4.28}, "r²SCAN": {"lowest_site": {"film's_bonds_changed": {"broken": {"Zr–O": 12}, "made": {"Zr–O": 10}}, "neighbours_Å": "O 1.74, O 1.75, O 1.76, O 1.79", "guest's_Bader_charge_e": 2.48, "cell's_moment_μB": 0, "film's_strain_energy_eV": 8.17, "atoms_within_3.6_Å_of_the_guest_xyz": "O 0.47 -0.14 1.67; O -1.74 -0.09 0.03; O 0.90 -1.30 -0.77; O 0.11 1.65 -0.68; O -0.79 -0.38 -2.56; Zr -1.99 1.13 -1.70; O -1.26 -2.41 1.19; O 2.73 1.61 0.65; O 1.89 0.88 -2.57; Zr 0.03 -2.31 -2.49; Zr 2.08 2.43 -1.17; Zr -0.84 1.06 3.18; Zr 2.55 0.44 2.34; O -1.10 2.80 1.78; Zr 0.24 -2.28 2.64; Zr 2.46 -2.60 -0.21"}, "highest_top": {"distance_from_the_lowest_site_Å": 7.2, "film's_bonds_changed_since_then": {"broken": {"Zr–O": 13}, "made": {"Zr–O": 14}}, "neighbours_Å": "O 1.70, O 1.73, O 1.78, O 1.89", "guest's_Bader_charge_e": 2.38, "cell's_moment_μB": 0, "film's_strain_energy_eV": 10.32, "atoms_within_3.6_Å_of_the_guest_xyz": "O -0.97 0.57 -1.27; O -0.12 0.14 1.72; O 1.03 -1.45 -0.03; O 1.33 1.32 -0.18; O -2.09 -1.37 0.37; Zr 2.02 0.65 1.81; Zr 0.73 0.49 -2.69; O 0.54 -1.48 -2.56; Zr 0.49 -2.38 1.78; O -0.62 2.84 1.00; Zr -3.07 0.07 -0.79; Zr -1.66 1.73 2.32; O 2.77 0.00 -2.09; O -2.97 1.82 0.49"}, "hops": [{"top_eV": 3.93, "neighbours_at_the_top_Å": "O 1.71, O 1.74, O 1.78, O 1.86, O 2.39", "next_site_eV": 2.38, "neighbours_there_Å": "O 1.79, O 1.79, O 1.83, O 1.89, O 1.89", "guest_moves_Å": 2.9, "film's_largest_move_Å": 2.3, "lesser_sites_passed": 7}, {"top_eV": 2.89, "neighbours_at_the_top_Å": "O 1.79, O 1.82, O 1.87, O 1.92, O 1.95, O 2.43", "next_site_eV": 0.63, "neighbours_there_Å": "O 1.79, O 1.80, O 1.82, O 1.91, O 1.95", "guest_moves_Å": 2.1, "film's_largest_move_Å": 1.3, "lesser_sites_passed": 3}, {"top_eV": 3.64, "neighbours_at_the_top_Å": "O 1.78, O 1.83, O 1.85, O 1.89, O 1.91", "next_site_eV": 2.07, "neighbours_there_Å": "O 1.82, O 1.83, O 1.85, O 1.86, O 1.88, O 2.31", "guest_moves_Å": 3.9, "film's_largest_move_Å": 1.3, "lesser_sites_passed": 8}, {"top_eV": 4.1, "neighbours_at_the_top_Å": "O 1.70, O 1.73, O 1.78, O 1.89", "next_site_eV": 1.61, "neighbours_there_Å": "O 1.75, O 1.83, O 1.85, O 1.89, O 1.97, O 2.00", "guest_moves_Å": 3.5, "film's_largest_move_Å": 1.3, "lesser_sites_passed": 7}, {"top_eV": 3.59, "neighbours_at_the_top_Å": "O 1.74, O 1.79, O 1.80, O 1.96, O 1.97, O 2.19", "next_site_eV": 2.71, "neighbours_there_Å": "O 1.77, O 1.80, O 1.82, O 1.83, O 2.04", "guest_moves_Å": 2.4, "film's_largest_move_Å": 1.3, "lesser_sites_passed": 1}, {"top_eV": 3.14, "neighbours_at_the_top_Å": "O 1.75, O 1.79, O 1.80, O 1.95, O 1.99", "next_site_eV": 3.09, "neighbours_there_Å": "O 1.80, O 1.83, O 1.83, O 1.99, O 2.00, O 2.18", "guest_moves_Å": 0.9, "film's_largest_move_Å": 2.2, "lesser_sites_passed": 1}], "film's_bonds_changed_at_the_end": {"broken": {"Zr–O": 12}, "made": {"Zr–O": 14}}, "lasting_change_in_the_film_eV": 0.0}}}, "doubts": ["Some of these results are doubtful; see the notes after them."], "notes_on_the_results": {"doubts": ["In cell 1 the guest leaves the film damaged, so a lower way probably exists, which may be a collective one."]}, "run_times": ["further relaxations at one charge, in r²SCAN at the searches' cutoff, in our DFT code, 3 runs (109 atoms): 1,321 to 1,414 s each on 8 vCPUs (AMD EPYC).", "a stretch of the search for hops, in r²SCAN at the searches' cutoff, in our DFT code, 9 runs (109 atoms): 507 to 8,848 s each on 16 vCPUs (AMD EPYC, Intel Xeon, Intel Xeon 6975P-C, Intel Xeon Platinum 8488C).", "searches for saddles and their ends with a learned potential, and not DFT, 10 runs (109 atoms): 688 to 923 s each on one shared H100.", "saddles from proposed paths, in r²SCAN at the searches' cutoff, in our DFT code, 3 runs (109 atoms): 3,539 to 6,824 s each on 8 vCPUs (AMD EPYC, AMD EPYC 9755).", "bands that could complete a lower chain, in r²SCAN at the searches' cutoff, in our DFT code, 5 runs (109 atoms): 36 to 63 s each on one H100.", "a stretch of the search for hops, in r²SCAN at the searches' cutoff, in our DFT code, 9 runs (109 atoms): 329 to 2,584 s each on one H100.", "relaxations of the film with the guest taken out, in r²SCAN at the searches' cutoff, in our DFT code, 5 runs (108 atoms): 174 to 554 s each on 4 vCPUs (AMD EPYC 9755).", "single points in r²SCAN, with the search for lower states, in our DFT code, 13 runs (108 to 109 atoms): 117 to 775 s each on 8 vCPUs (AMD EPYC 9755).", "saddles from proposed paths, in r²SCAN at the searches' cutoff, in our DFT code, 2 runs (109 atoms): 49 to 119 s each on one H100.", "single points in r²SCAN, then r²SCAN+rVV10, then PBEsol, with the search for lower states, in our DFT code, 8 runs (109 atoms): 128 to 267 s each on 8 vCPUs (AMD EPYC 9755).", "single points in HSE06, then DD-PBE0, with the search for lower states, in our DFT code, 8 runs (109 atoms): 15 to 19 s each on one H100."]}